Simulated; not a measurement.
{"formula": "Na2UF6", "space_group": "P-3", "property": "phonon spectrum", "method": {"name": "harmonic phonons by finite displacements in r²SCAN+U", "program": "The DFT code for the forces and phonopy 4.13 for the interpolation, with our own scripts for the force constants and sums", "known_error": "In our tests of r²SCAN on magnetic insulators, mostly with a U, the highest optical frequency at Γ, without any longitudinal shift, was typically 1% from the measured one and at worst 35% (17 crystals), and the entropy, which lacks the spins' part, up to 22% too low (4)."}, "notes": ["The force constants are from frozen waves at 4 distinct wavevectors, on a superlattice that is at least 12 Å across.", "Its magnetic state has less symmetry than its space group, as has any distortion that comes with it, which can split modes, and where it makes two kinds of one named point, the softer is listed.", "The LO–TO splitting is from Born charges and ε∞ found by perturbation theory with PBEsol+U, on the crystal as relaxed in PBEsol+U, with a U of 4 eV on uranium, so the longitudinal modes and the highest frequency are less sure than the rest.", "The optical frequencies at Γ are without the shift of the longitudinal modes.", "The sums over the modes are given whether or not the crystal survives to each temperature, and leave out anharmonicity, thermal expansion and the spins' part.", "An instability between the calculated wavevectors could be missed, as could a weak one to a uniform strain.", "The Debye temperature is that of a Debye spectrum with the same mean frequency, and can lie far from the usual one, which rests on the sound waves.", "The dispersion's lines are in the reciprocal axes of the conventional cell, and run from Γ up to the wave that doubles the primitive cell. A point with * is interpolated, which is least sure for the lowest branches, and can make a real mode imaginary. At ζ = 0 the longitudinal modes have their shift for that direction.", "The vibrations are calculated without spin–orbit coupling, which can shift them with such heavy atoms.", "The remaining notes are on the crystal's structure and ground state.", "The ground state's moments on uranium are the spins alone, without the orbital moments that spin–orbit coupling brings. The real moments on uranium, and their order, may be quite different, or they may vanish.", "In our tests on UO₂, CeO₂ and CeF₃, the gap in r²SCAN+U was about 1 to 3 eV too narrow (against the measured gaps in Chen and Kaltsoyannis, J. Phys. Chem. C 126, 11426, 2022; Lukens et al., Chemical Science, 2023; and Itoh et al., Journal of Luminescence, 2009).", "With spin–orbit coupling a gap in r²SCAN+U is usually too narrow, so it needn't be nearer the real one than the gap without.", "r²SCAN+U can choose the wrong magnetic order, or give one to a crystal that really has none."], "caution": "The crystal's structure or ground state is in some doubt; see the notes after the results.", "structure": {"cell": {"a": 6.085, "c": 7.165}, "sites": [["Na", "1a", 0, 0, 0], ["Na", "1b", 0, 0, 0.5], ["Na", "2d", "1/3", "2/3", 0.1255], ["U", "2d", "1/3", "2/3", 0.6428], ["F", "6g", 0.0841, 0.3917, 0.393], ["F", "6g", 0.0925, 0.384, 0.8559]], "relaxed_in": "r²SCAN+U (U = 1 eV on uranium)", "starting_structure": "a measured one from the Crystallography Open Database"}, "values": {"has_imaginary_modes": false, "highest_frequency_cm-1": 511, "optical_frequencies_at_gamma_cm-1": [47, 109, 109, 110, 114, 114, 129, 129, 143, 143, 152, 152, 162, 164, 174, 174, 174, 174, 177, 188, 188, 190, 190, 213, 213, 218, 231, 231, 241, 243, 254, 254, 279, 279, 291, 302, 312, 312, 320, 331, 331, 353, 356, 356, 360, 373, 373, 383, 383, 495, 498], "highest_longitudinal_frequency_at_gamma_cm-1": 510, "frequencies_at_zone_boundary_cm-1": {"M": [33, 62, 65, 76, 99, 101, 107, 115, 118, 125, 126, 129, 131, 134, 144, 152, 154, 161, 172, 172, 176, 181, 190, 198, 199, 201, 208, 209, 221, 223, 239, 248, 260, 264, 265, 287, 288, 289, 305, 310, 318, 322, 332, 344, 345, 353, 362, 375, 377, 384, 404, 451, 495, 496], "A": [42, 42, 69, 81, 84, 84, 109, 133, 133, 137, 137, 145, 145, 145, 145, 150, 170, 171, 171, 171, 176, 189, 189, 193, 193, 200, 215, 215, 222, 222, 234, 254, 255, 255, 262, 284, 284, 291, 302, 303, 303, 314, 332, 332, 356, 363, 363, 364, 364, 386, 386, 465, 499, 511], "L": [53, 61, 63, 72, 99, 111, 113, 114, 124, 125, 129, 132, 134, 140, 143, 150, 159, 159, 169, 178, 180, 182, 184, 187, 196, 204, 206, 212, 218, 228, 232, 237, 248, 262, 263, 282, 290, 296, 300, 309, 317, 321, 334, 338, 351, 355, 367, 371, 376, 390, 409, 438, 497, 498]}, "dispersion_cm-1": {"(ζ, 0, 0)": {"ζ = 0": [0, 0, 0, 47, 109, 109, 110, 114, 114, 129, 135, 143, 143, 152, 152, 162, 164, 174, 174, 175, 177, 179, 188, 188, 190, 200, 213, 218, 231, 231, 232, 241, 243, 254, 274, 279, 291, 302, 312, 312, 315, 320, 331, 347, 353, 356, 356, 360, 373, 373, 383, 472, 495, 498], "ζ = 1/4*": [34, 39, 44, 64, 102, 106, 106, 115, 116, 130, 131, 137, 139, 141, 145, 160, 162, 165, 172, 174, 176, 177, 187, 194, 195, 197, 207, 218, 223, 225, 237, 250, 256, 259, 274, 278, 283, 300, 304, 309, 317, 325, 334, 340, 349, 355, 361, 372, 373, 376, 392, 463, 496, 497], "ζ = 1/2": [33, 62, 65, 76, 99, 101, 107, 115, 118, 125, 126, 129, 131, 134, 144, 152, 154, 161, 172, 172, 176, 181, 190, 198, 199, 201, 208, 209, 221, 223, 239, 248, 260, 264, 265, 287, 288, 289, 305, 310, 318, 322, 332, 344, 345, 353, 362, 375, 377, 384, 404, 451, 495, 496]}, "(ζ, ζ, 0)": {"ζ = 0": [0, 0, 0, 47, 109, 109, 110, 114, 114, 129, 135, 143, 143, 152, 152, 162, 164, 174, 174, 175, 177, 179, 188, 188, 190, 200, 213, 218, 231, 231, 232, 241, 243, 254, 274, 279, 291, 302, 312, 312, 315, 320, 331, 347, 353, 356, 356, 360, 373, 373, 383, 472, 495, 498], "ζ = 1/3*": [35, 67, 67, 74, 95, 95, 112, 116, 118, 118, 126, 133, 133, 138, 144, 152, 152, 159, 171, 171, 178, 178, 193, 193, 193, 207, 208, 208, 225, 225, 235, 245, 254, 254, 280, 280, 295, 298, 298, 318, 318, 326, 326, 338, 338, 356, 369, 369, 381, 396, 396, 446, 495, 495], "ζ = 1/2": [33, 62, 65, 76, 99, 101, 107, 115, 118, 125, 126, 129, 131, 134, 144, 152, 154, 161, 172, 172, 176, 181, 190, 198, 199, 201, 208, 209, 221, 223, 239, 248, 260, 264, 265, 287, 288, 289, 305, 310, 318, 322, 332, 344, 345, 353, 362, 375, 377, 384, 404, 451, 495, 496]}, "(0, 0, ζ)": {"ζ = 0": [0, 0, 0, 59, 109, 109, 110, 114, 114, 129, 129, 143, 143, 152, 152, 162, 170, 174, 174, 174, 177, 188, 188, 190, 190, 208, 213, 213, 231, 231, 241, 243, 254, 254, 260, 279, 279, 291, 302, 312, 312, 322, 331, 331, 353, 356, 356, 373, 373, 383, 383, 463, 498, 510], "ζ = 1/4*": [27, 27, 45, 69, 95, 95, 112, 126, 126, 132, 132, 143, 143, 151, 151, 157, 167, 173, 173, 173, 177, 188, 188, 191, 191, 204, 214, 214, 227, 227, 236, 249, 255, 255, 261, 281, 281, 291, 302, 308, 308, 318, 332, 332, 355, 358, 358, 369, 369, 385, 385, 464, 498, 511], "ζ = 1/2": [42, 42, 69, 81, 84, 84, 109, 133, 133, 137, 137, 145, 145, 145, 145, 150, 170, 171, 171, 171, 176, 189, 189, 193, 193, 200, 215, 215, 222, 222, 234, 254, 255, 255, 262, 284, 284, 291, 302, 303, 303, 314, 332, 332, 356, 363, 363, 364, 364, 386, 386, 465, 499, 511]}}, "density_of_states": {"bin_width_cm-1": 40, "percent_of_modes": [1, 6, 8, 16, 15, 11, 8, 10, 9, 8, 1, 2, 4]}, "mean_frequency_cm-1": 231, "mean_frequency_by_element_cm-1": {"Na": 168, "U": 134, "F": 269}, "debye_temperature_of_the_mean_frequency_K": 444, "widest_gap_cm-1": 29, "branch_groups": [{"branches": 51, "range_cm-1": [0, 409], "kinetic_energy_percent": {"F": 65, "Na": 23, "U": 11}}, {"branches": 1, "range_cm-1": [438, 472], "kinetic_energy_percent": {"F": 88}}, {"branches": 2, "range_cm-1": [494, 511], "kinetic_energy_percent": {"F": 96}}], "zero_point_energy_meV_per_atom": 43.1, "vibrational_free_energy_meV_per_atom": {"50 K": 43, "100 K": 40, "200 K": 26, "298 K": 3, "600 K": -110, "1000 K": -318}, "vibrational_entropy_J_per_K_mol_atoms": {"50 K": 2.2, "100 K": 7.7, "200 K": 18.8, "298 K": 27.1, "600 K": 43.5, "1000 K": 55.9}, "isochoric_heat_capacity_J_per_K_mol_atoms": {"50 K": 4.6, "100 K": 11.9, "200 K": 19.5, "298 K": 22.1, "600 K": 24.2, "1000 K": 24.7}, "isochoric_specific_heat_at_298_K_J_per_g_K": 0.5, "mean_on_site_force_constant_N_per_m": {"Na": 44, "U": 386, "F": 94}, "rms_displacement_along_one_axis_at_298_K_Å": {"Na": 0.15, "U": 0.073, "F": 0.114}, "rms_displacement_along_one_axis_at_0_K_Å": {"Na": 0.073, "U": 0.028, "F": 0.064}, "rms_displacement_by_axis_at_298_K_Å": {"Na": {"c": 0.19, "perpendicular to c": 0.126}, "U": {"c": 0.073, "perpendicular to c": 0.072}, "F": {"c": 0.118, "perpendicular to c": 0.111}}}, "ground_state": {"method": "r²SCAN+U", "program": "dft", "energy_above_hull_meV_per_atom": 0, "magnetic_order": "antiferromagnetic", "kind_of_order_is_decided_in_this_method": false}, "notes_on_the_results": {"notes": ["The zone's boundary is listed only where a wave doubles the cell. The softest mode there has 72% of its kinetic energy on Na and 23% on F. Na moves furthest.", "The forces are those of its calculated antiferromagnetic order at 0 K.", "The remaining notes are on the crystal's structure and ground state.", "The crystal's relaxation began in space group P3 with 18 atoms in the primitive cell, and ended within 0.03 Å of the higher symmetry of space group P-3.", "The magnetic order is undecided, since the lowest states are too close to rank with confidence.", "The gap depends on the order: in r²SCAN+U and on the same k-points, another state, with a net moment of 2.0 μB per formula unit, has a gap that is 0.14 eV narrower."]}, "run_times": {"this_property": ["r²SCAN+U single point, 163 runs (spin-polarised): from 42 s (18 atoms, 144 k-points) to 6.2 min (36 atoms, 72 k-points) on 16 vCPUs, summing to 8.8 h.", "PBEsol+U single point, 4 runs (18 atoms, spin-polarised): from 11 s (3×3×3 k-mesh, light settings) to 33 s (4×4×4 k-mesh) on 4 vCPUs (AMD EPYC), summing to 79 s.", "PBEsol+U single point (18 atoms, 180 k-points, spin-polarised): 25 s on 16 vCPUs (AMD EPYC).", "PBEsol+U search for the lowest filling of the orbitals, 2 runs (18 atoms, 12 k-points, spin-polarised, light settings): 10 to 27 s each on 4 vCPUs (AMD EPYC).", "PBEsol+U relaxation (18 atoms, 4×4×4 k-mesh, spin-polarised, 5 steps): 30 s on 16 vCPUs (AMD EPYC).", "PBEsol+U single point with band energies, 2 runs (18 atoms, 180 k-points, spin-polarised): 25 s (bands at 43 k-points) and 31 s (bands at 76 k-points) on 16 vCPUs (AMD EPYC).", "PBEsol+U DFPT permittivity and Born charges with their ground state (18 atoms, 4×4×4 k-mesh, spin-polarised): 2.9 min on 16 vCPUs (AMD EPYC).", "phonopy, phonon spectrum and thermal properties from given force constants (18 atoms): 8 s on 4 vCPUs (AMD EPYC).", "phonopy, phonon density of states from given force constants (18 atoms): 5 s on 4 vCPUs (AMD EPYC).", "phonopy, phonon dispersion from given force constants (18 atoms): 2 s on 4 vCPUs (AMD EPYC).", "Together these used 141 vCPU-hours."]}}